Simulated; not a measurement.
{"formula": "Sr2SnSe3F2", "space_group": "Pnma", "property": "spin–orbit splittings at the band edges", "method": {"name": "r²SCAN with spin–orbit coupling", "program": "dft", "known_error": "In our tests on 11 semiconductors with no atom heavier than tellurium, r²SCAN's split-off energies were typically 5% under the measured ones (in Carrier and Wei, arXiv:cond-mat/0403409), while its gaps are usually too narrow, and its spin splittings have had only one test against measurement (Sakano et al., arXiv:1205.3005)."}, "notes": ["The bands, and so the gap, were made self-consistent with spin–orbit coupling, with no atom moved.", "The crystal has an inversion, which with time reversal keeps every level twofold, so no band's spins are split.", "The remaining notes are on the crystal's structure and ground state.", "The gap in r²SCAN is typically 20 to 30% too narrow, by our tests.", "With spin–orbit coupling a gap in r²SCAN is usually too narrow, so it needn't be nearer the real one than the gap without."], "caution": "Some of these results are doubtful; see the notes after them.", "values": {"r²SCAN_gap_without_the_coupling_eV": 1.91, "r²SCAN_gap_with_the_coupling_eV": 1.8, "valence_top_at": "Γ", "conduction_bottom_at": "Γ", "valence_spin_splitting_meV": 0, "valence_spin_splitting_coefficient_α_eV_Å": 0, "conduction_spin_splitting_meV": 0, "conduction_spin_splitting_coefficient_α_eV_Å": 0}, "measured": ["Measured on Sr2SnSe3F2 (orthorhombic): band gap 2.24 eV."], "structure": {"cell": {"a": 6.154, "b": 19.469, "c": 6.141}, "sites": [["Sr", "8d", 0.2458, 0.0688, 0.0042], ["Sn", "4c", 0.3517, 0.25, 0.4205], ["Se", "4c", 0.263, 0.25, 0.009], ["Se", "8d", 0.2418, 0.1301, 0.5122], ["F", "8d", 0.0013, 0.0007, 0.7465]], "relaxed_in": "r²SCAN", "starting_structure": "a measured one from the Crystallography Open Database"}, "ground_state": {"method": "r²SCAN", "program": "dft", "energy_above_hull_meV_per_atom": 0, "magnetic_order": "none"}, "notes_on_the_results": {"notes": ["Without the coupling, the valence edge at Γ has three levels within 21 meV. With it, the second pair of levels there lies 17 meV lower than the first, and the third 177 meV lower. The closest fit to one threefold level has a split-off energy of 168 meV. That doesn't count as a value, since without the coupling another level lies only 16 meV beyond them, and may be among those pairs.", "Without the coupling, the conduction edge isn't a threefold level that lies clear of the other bands, so it gets no split-off energy.", "The remaining notes are on the crystal's structure and ground state.", "The ground state's band edges weren't searched for again with spin–orbit coupling, so its gap with that may be too wide."]}, "run_times": {"this_property": ["r²SCAN+SOC single point with band energies (32 atoms, 12 k-points, with a search for the band edges over many further k-points): 51 s on 16 vCPUs (AMD EPYC)."]}}